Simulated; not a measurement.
{"formula": "RbAgBiBr6", "space_group": "C2", "property": "refractive index and optical absorption", "method": {"name": "r²SCAN+rVV10 by independent particles, moved to HSE06's gap, without excitons, local fields, phonons or spin–orbit coupling", "program": "dft", "known_error": "We have no test on magnets, and in our tests on 54 other crystals with direct gaps over 1.2 eV, it missed the refractive index measured below the gap by 3% on average."}, "notes": ["The onsets share the error of HSE06's gap. We have no test on such magnets, and in our tests on 44 magnetic insulators of 3d metals HSE06 missed the measured gap by 0.7 eV on average.", "The remaining notes are on the crystal's structure and ground state.", "Without a U, the gap in r²SCAN+rVV10 of a compound with moments on an open d shell can be several times too narrow.", "r²SCAN+rVV10 can choose the wrong magnetic order, or give one to a crystal that really has none."], "caution": "Some of these results are doubtful; see the notes after them.", "structure": {"cell": {"a": 7.575, "b": 12.142, "c": 7.152, "beta": 94.93}, "sites": [["Rb", "2a", 0, 0, 0], ["Ag", "2b", 0, 0.3201, 0.5], ["Bi", "2b", 0, 0.6626, 0.5], ["Br", "4c", 0.113, 0.4717, 0.7387], ["Br", "4c", 0.1874, 0.7994, 0.755], ["Br", "4c", 0.184, 0.1715, 0.7003]], "relaxed_in": "r²SCAN+rVV10", "starting_structure": "a calculated one from the Alexandria database"}, "values": {"refractive_index_at_long_wavelengths": 2.12, "electronic_permittivity": 4.5, "refractive_index_at_589_nm": 2.35, "refractive_index_at_589_nm_by_polarisation": {"at 36° from a": 1.94, "along b": 2.55, "at 41° from c": 2.61}, "birefringence_at_long_wavelengths": 0.241, "birefringence_at_589_nm": 0.67, "abbe_number": null, "onset_of_direct_absorption_at_1_per_μm_eV": 1.29, "onset_above_band_gap_eV": 0.13, "onset_of_direct_absorption_at_10_per_μm_eV": 1.31, "direct_absorption_at_589_nm_per_μm": 14, "efficiency_of_an_ideal_solar_cell_0.5_μm_thick_by_direct_absorption_percent": 22.8}, "ground_state": {"method": "r²SCAN+rVV10", "program": "dft", "energy_above_hull_meV_per_atom": 61, "magnetic_order": "antiferromagnetic"}, "notes_on_the_results": {"notes": ["Every transition is moved up by 0.74 eV, which makes the least direct gap 1.29 eV, as in HSE06. The band gap in HSE06 is 1.16 eV, and without phonons nothing is absorbed between the two.", "The transition across r²SCAN+rVV10's least direct gap is weak: its Kane energy 2|p|²/m is 0.01 eV, as a mean over polarisations. No transition at that point up to 3.0 eV higher has a mean Kane energy of 1 eV. But absorption is strong just above that gap, so the transition across the least direct gap doesn't describe the edge.", "Up to 8 eV, the mean ε₂, smoothed by 0.1 eV, has 5 peaks, of which the lowest in energy and the most prominent are 1.9 at 2.4 eV, 2.5 at 3.3 eV, 4.9 at 4.9 eV and 5.6 at 6.0 eV.", "Light of 589 nm lies above the direct gap, so the index there is the real part of a complex one, which we haven't tested and which can change fast with the wavelength. The mean index doesn't rise from 656 nm to 486, where it is 2.32 and 1.98, so it has no Abbe number.", "Sunlight (AM1.5G) offers 41.8 mA/cm² above the band gap of 1.16 eV, of which a film 500 nm thick on a mirror, with no reflection at its front, absorbs 28.8 by direct transitions. With only the radiative loss of a perfect absorber with that gap, a film's efficiency would be 22.8%. That is as uncertain as the absorption near the edge.", "The shift exceeds the gap that it corrects, so the strength of the absorption near the edge is uncertain. Where that absorption is strong, the index is uncertain too, even at long wavelengths. In a magnet one shift for all transitions is crude, and those within an ion's own shell, which colour many such crystals, are missing. If p, d or f levels of Bi form a band edge, spin–orbit coupling mixes them, which can brighten a weak or forbidden transition, though not one that parity forbids."]}, "run_times": {"this_property": ["HSE06 single point with band energies (18 atoms, 12 k-points, bands at 5 k-points, spin-polarised): 76 s on 32 vCPUs (Intel Xeon).", "r²SCAN+rVV10 single point with independent-particle optics (18 atoms, 75 k-points, 196 bands, k·p interpolation between the k-points, spin-polarised): 2.0 min on 16 vCPUs (Intel Xeon).", "r²SCAN+rVV10 single point with independent-particle optics (18 atoms, 75 k-points, 1 k-point for the optics, 31 empty bands, spin-polarised): 1.9 min on 16 vCPUs (Intel Xeon).", "Together these used 1.7 vCPU-hours."]}}